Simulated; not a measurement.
{"property": "hyperfine couplings of a paramagnetic defect, as ESR and ENDOR would see them", "host": "silicon", "formula": "Si", "defect": "Mo on a site of Si", "symbol": "Mo_Si", "charge": 0, "spin_S": "1", "method": "Every coupling is calculated by DFT, and not measured, in the plane-wave PAW program VASP 6.6.1 (a patched build), with the tensors as in Szász, Hornos, Marsman and Gali (Phys. Rev. B 88, 075202). Each is under its method's name: the screened hybrid HSE06; DD-PBE0, an unscreened hybrid with a share of 1/ε∞ = 0.089 of exact exchange (with ε∞ from HSE06 in our DFT code); the meta-GGA r²SCAN; or the GGA PBEsol. With less exact exchange a trapped carrier tends to spread further. The cell has 216 sites, on r²SCAN's lattice from our DFT code, with the Γ point alone, a cutoff of 400 eV and the PAW files Mo_sv_GW and Si_GW. The starting structure and the spin came from an earlier search over sites, shapes and spins, in r²SCAN and HSE06 in our DFT code. HSE06 relaxed it at that spin, aiming at forces under 0.05 eV/Å. Each method was then made self-consistent at that one structure and spin, from HSE06's orbitals. To show the one k-point's error, which is probably smaller in the hybrids, PBEsol was also run on a 2×2×2 Monkhorst–Pack mesh. The contact term includes VASP's perturbative term for the core's polarisation at Mo, which VASP finds with a GGA's potential in every method. It leaves out the frozen core's polarisation at Si. No zero-field splitting is given, since this method can't give one for spins on heavier atoms or on separate anions. The calculation is scalar-relativistic, with no spin–orbit coupling, and so has no g shift and no orbital term. It has no vibrations either. Nuclear spins, moments and abundances are from EasySpin's table, after Stone (IAEA INDC(NDS)-0658 and 0650).", "lab_check": "For transition-metal guests' own nuclei, the method missed its check against 28 measured couplings: HSE06's median error in a coupling's size was 39%, with 8 within 30%. DD-PBE0's was 39%, r²SCAN's 51% and PBEsol's 48%. Even the 16 d³ and d⁵ ions of V to Fe, which have little orbital moment, were all too small in size in HSE06, by 30 to 57%. The 5 d⁷ and d⁸ ions of Co, Ni and Cu, whose orbital term is left out, were all too large, by 15 to 216%. For nuclei other than transition-metal guests' own, the method passed its check against 73 measured couplings of 45 centres: HSE06's median error in a coupling's size was 7%, with 65 within 30%. DD-PBE0's was 7%, r²SCAN's 10% and PBEsol's 19%. HSE06's median error in 16 measured quadrupole couplings' sizes was 8%, and 58 of 71 centres had the point group of their source's model. Signs weren't checked, and many of the measured values were read from abstracts or from others' tables. Another 8 measured centres have no finished calculation.", "known_error": "In tests in HSE06 on a few centres, the largest coupling of the atom with the most spin changed by up to 7% in a cell twice as large (5 centres, in SiC, AlN, Si₃N₄ and HfO₂), by up to 3% with a higher cutoff and finer grids (9 centres), and by under 1% when relaxed further (10). In the first two of those tests, weaker couplings changed by up to 11% and 6%. All of those were at the Γ point. For five more centres in smaller cells of InGaZnO₄, In₂O₃ and ZnO, three of them at a mean-value point, the higher cutoff and finer grids changed none by over 4%. In narrower gaps the spin reaches further, and the errors are larger: for Se⁺ in Si, in PBEsol, 512 sites on a mesh changed the nearest Si's coupling by about 20%, and a weaker one by over a factor of two. Each PAW file was tested on a few small radicals or free ions, against all-electron X2C in PySCF in the same functional, with the coupling's operator by our own code. Each isotope below has VASP's error in a for the worst test with s-like spin, and for the worst with pure p or d spin, whose a comes from polarisation alone, where there was such a test. Those errors are percentages of the all-electron HSE06 value, and a positive one lies on the side away from zero. With p or d spin, much of r²SCAN's and PBEsol's difference from HSE06 in a is this error in the core's treatment, so b and the atoms' spins compare the functionals more fairly. The field gradients weren't tested in that way. Quadrupole couplings of B, Zn, Ga, Ge and In may be somewhat off. Searching 47 defects again, with three times the random moves, found a state that was over 0.1 eV lower at 5 of their 154 stable charges (3%), all in oxides.", "definitions": "Couplings are for H = S·A·I, with the state's whole spin S, and include the sign of the isotope's magnetic moment. The isotropic part a is the contact term. The axial part b is half of the dipolar principal value of largest size, so an axial tensor has a + 2b along its axis and a − b across it. At g = 2, 28.0 MHz splits a line by 1 mT. Vzz is the electric field gradient's principal value of largest size, and η is |Vxx − Vyy|/|Vzz|. In the methods other than HSE06, b and Vzz are from the principal values whose axes lie nearest to HSE06's. An atom's spin is the net spin, in electrons, of all the space that is nearer to it than to any other atom, so a vacancy's is shared among its neighbours. The parts by angular momentum are those within its PAW sphere, which misses much of a diffuse orbital and can take in some of a neighbour's. Places are in Å from the defect's middle. They and the axes are in the Cartesian frame of the primitive cell below. A small v is a vacancy.", "notes": ["Spin lies in the d shell of Mo. Except in high-spin d⁵ and octahedral d³, the missing orbital term can change its couplings by up to a factor of three, or even their sign."], "structure_in_HSE06": {"in_words": "One Mo lies on a 4-fold site of Si, with 4 Si at 2.44 to 2.45 Å.", "atoms_as_element_x_y_z_spin": ["Mo 0.00 0.00 0.00 1.85", "Si 1.40 1.40 1.42 0.00", "Si -1.43 1.40 -1.41 0.00", "Si 1.40 -1.43 -1.41 0.00", "Si -1.42 -1.42 1.41 0.00"]}, "spin_on_all_atoms_by_element": {"HSE06": {"Mo": 1.85, "Si": 0.15}, "DD-PBE0": {"Mo": 1.7, "Si": 0.3}, "r²SCAN": {"Mo": 1.71, "Si": 0.29}, "PBEsol": {"Mo": 1.54, "Si": 0.46}, "PBEsol on the mesh": {"Mo": 1.58, "Si": 0.42}}, "isotopes": {"⁹⁵Mo": {"I": "5/2", "γ/2π_MHz/T": -2.788, "Q_barn": -0.022, "natural_abundance_percent": 15.92, "tests_on_radicals": {"with pure d spin": {"all_electron_a_in_HSE06_MHz": 182, "VASP's_error_percent": {"HSE06": -7, "r²SCAN": -14, "PBEsol": -7}}}}, "²⁹Si": {"I": "1/2", "γ/2π_MHz/T": -8.465, "natural_abundance_percent": 4.6832, "tests_on_radicals": {"with s-like spin": {"all_electron_a_in_HSE06_MHz": -416, "VASP's_error_percent": {"HSE06": 1, "r²SCAN": -5, "PBEsol": 2}}, "with pure p spin": {"all_electron_a_in_HSE06_MHz": -145, "VASP's_error_percent": {"HSE06": 3, "r²SCAN": -15, "PBEsol": 8}}, "VASP's_error_in_b_in_HSE06_percent": -1}}}, "about_the_shells": "No symmetry was imposed on the runs. The approximate point group has those of the crystal's operations that keep the nearby atoms within 0.07 Å (0.2 Å in a flexible network, if its bonds match), and the main spins and their couplings within 15%, in HSE06 or on a mesh if one was run. Spins and tensors are averaged over it, since the supercell and its k-point often have less symmetry than the defect. Where they split like nuclei by more than that, the group found is too low. A shell is the nuclei of one element that lie about as far from the defect's middle and whose principal values match within about 5% of the largest, by symmetry or by chance. Its values are their mean, and its place, neighbours and axis are those of one of them. Only the defect's own atoms, those with the most spin and the most strongly coupled are given, and none that lies nearly as close to the defect's image in the next cell. The values are for one frozen structure, whose spin can be gathered on fewer atoms than ESR finds. A real centre that hops or tunnels between like distortions shows their average, and one on another of the host's sites may differ.", "approximate_point_group": "Td", "shells": [{"nucleus": "⁹⁵Mo", "count": 1, "role": "the defect's own and the one with the most spin in HSE06", "place_Å": "0.00 0.00 0.00", "neighbours": "4 Si at 2.44 to 2.45 Å", "spin_on_each_atom": {"HSE06": 1.849, "DD-PBE0": 1.695, "r²SCAN": 1.712, "PBEsol": 1.538, "PBEsol on the mesh": 1.576}, "spin_in_its_sphere_in_HSE06": {"s": 0.012, "p": -0.01, "d": 1.387}, "core's_part_of_a_in_HSE06_MHz": 14.1, "axial_b_MHz": {"HSE06": 0.0, "DD-PBE0": 0.0, "r²SCAN": 0.0, "PBEsol": 0.0, "PBEsol on the mesh": 0.0}, "principal_values_in_HSE06_MHz": [33.0, 33.0, 33.0], "quadrupole_coupling_eQVzz/h_MHz": {"HSE06": 0.0, "DD-PBE0": 0.0, "r²SCAN": 0.0, "PBEsol": 0.0, "PBEsol on the mesh": 0.0}}, {"nucleus": "²⁹Si", "count": 4, "place_Å": "1.40 -1.43 -1.41", "from_the_nearest_atom_with_the_most_spin_Å": 2.45, "neighbours": "3 Si at 2.35 Å and 1 Mo at 2.45 Å", "spin_on_each_atom": {"HSE06": -0.005, "DD-PBE0": 0.013, "r²SCAN": 0.007, "PBEsol": 0.027, "PBEsol on the mesh": 0.024}, "spin_in_its_sphere_in_HSE06": {"s": -0.009, "p": -0.031, "d": 0.01}, "isotropic_a_MHz": {"HSE06": 37.1, "DD-PBE0": 30.2, "r²SCAN": 31.1, "PBEsol": 25.6, "PBEsol on the mesh": 26.2}, "axial_b_MHz": {"HSE06": 2.09, "DD-PBE0": 1.35, "r²SCAN": 1.22, "PBEsol": 0.9, "PBEsol on the mesh": 1.07}, "principal_values_in_HSE06_MHz": [41.2, 35.0, 35.0], "axis_of_b_in_HSE06": "0.58 -0.58 -0.58"}, {"nucleus": "²⁹Si", "count": 12, "place_Å": "-2.75 -2.75 0.00", "from_the_nearest_atom_with_the_most_spin_Å": 3.89, "neighbours": "4 Si at 2.35 to 2.36 Å", "spin_on_each_atom": {"HSE06": 0.013, "DD-PBE0": 0.015, "r²SCAN": 0.017, "PBEsol": 0.018, "PBEsol on the mesh": 0.018}, "spin_in_its_sphere_in_HSE06": {"s": 0.003, "p": 0.005}, "isotropic_a_MHz": {"HSE06": -13.9, "DD-PBE0": -15.3, "r²SCAN": -16.3, "PBEsol": -17.4, "PBEsol on the mesh": -16.0}, "axial_b_MHz": {"HSE06": -0.94, "DD-PBE0": -1.04, "r²SCAN": -1.14, "PBEsol": -1.12, "PBEsol on the mesh": -1.16}, "principal_values_in_HSE06_MHz": [-15.8, -13.0, -12.9], "axis_of_b_in_HSE06": "0.61 0.61 0.50"}], "agreement_between_methods": {"about": "Each is against HSE06. The overlap is 1 − Σ|s − s′|/Σ(|s| + |s′|) over all atoms, and is 1 where their spins are the same. The counts and the mean are over the shells above that have a principal value of 5 MHz or more in HSE06, and the mean is of the changes' sizes, in the principal value whose axis lies nearest to that of HSE06's largest.", "DD-PBE0": {"overlap_of_the_atoms'_spins": 0.92, "shells_with_the_same_sign_of_a": "3 of 3", "same_strongest_shell": true, "mean_change_in_the_largest_principal_value_percent": 16}, "r²SCAN": {"overlap_of_the_atoms'_spins": 0.93, "shells_with_the_same_sign_of_a": "3 of 3", "same_strongest_shell": true, "mean_change_in_the_largest_principal_value_percent": 26}, "PBEsol": {"overlap_of_the_atoms'_spins": 0.85, "shells_with_the_same_sign_of_a": "3 of 3", "same_strongest_shell": true, "mean_change_in_the_largest_principal_value_percent": 37}}, "host_crystal": {"space_group": "Fd-3m", "primitive_cell_Å": ["0.0000 2.7221 -2.7221", "-2.7221 -2.7221 0.0000", "0.0000 2.7221 2.7221"], "supercell_matrix": [[-3, -6, -3], [-3, 0, 3], [-3, 0, -3]], "nearest_image_Å": 16.3}, "run_times": ["a rough start in PBEsol or PBEsol+U, an HSE06 relaxation, and the couplings in HSE06 and then in the three other methods, and in PBEsol on a mesh, in VASP (216 atoms): 12,077 s on 32 vCPUs (Intel Xeon)."]}